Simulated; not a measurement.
{"formula": "ZnMnCl4", "space_group": "P2/m", "property": "magnetic ground state among collinear orders", "method": {"name": "r²SCAN+U+rVV10 (U = 1.7 eV on Mn)", "program": "dft", "known_error": "On oxides and halides with a U in our tests, it told rightly whether a magnet has a net moment or is an antiferromagnet in 158 of 184, missed measured ordered moments by 0.3 μB on average, and gave an order to 10 of 11 that really have none. Its competing phases and elements may have used any of our builds. Put on one zero, their energies agreed within 0.13 meV per atom in nine of ten, but about one magnetic run in fifty ended in another state."}, "notes": ["The moments are spins alone, and a site's is that within a sphere whose radius is about 0.4 of its atom's shortest bond.", "A label such as Cl1 counts that element's sites, in the structure's order.", "In our tests on five chlorides and bromides, the gap in r²SCAN with a U was up to 1.5 eV too narrow."], "caution": "Some of these results are doubtful; see the notes after them.", "structure": {"cell": {"a": 6.266, "b": 3.609, "c": 6.173, "beta": 109.65}, "sites": [["Zn", "1a", 0, 0, 0], ["Mn", "1e", 0.5, 0.5, 0], ["Cl", "2m", 0.2454, 0, 0.7619], ["Cl", "2n", 0.2369, 0.5, 0.2355]], "relaxed_in": "r²SCAN+U+rVV10 (U = 1.7 eV on Mn)", "starting_structure": "a calculated one from the Open Quantum Materials Database"}, "values": {"magnetic_order": "antiferromagnetic", "kind_of_order_is_decided_in_this_method": true, "net_moment_μB_per_formula_unit": 0.0, "site_moments_μB": {"Mn": [4.48, -4.48], "Cl1": [0.05, -0.05]}, "list_of_orders": [{"order": "the ground state's order (spins opposed in none of the Mn–Mn pairs at 3.61 Å, none at 6.17 Å and all at 6.27 Å)", "energy_meV_per_magnetic_atom": -1.5}, {"order": "spins opposed in none of the Mn–Mn pairs at 3.61 Å, all at 6.17 Å and all at 6.27 Å", "energy_meV_per_magnetic_atom": -1.4}, {"order": "spins opposed in all of the Mn–Mn pairs at 3.61 Å, none at 6.17 Å and none at 6.27 Å", "energy_meV_per_magnetic_atom": -1.2}, {"order": "spins opposed in half of the Mn–Mn pairs at 3.61 Å, all at 6.17 Å and all at 6.27 Å", "energy_meV_per_magnetic_atom": -1.1}, {"order": "parallel spins", "energy_meV_per_magnetic_atom": 0}]}, "ground_state": {"method": "r²SCAN+U+rVV10", "program": "dft", "energy_above_hull_meV_per_atom": 13}, "notes_on_the_results": {"notes": ["By their coarse meshes of k-points, the list's energies can be several meV off.", "Spins are parallel out to 6.17 Å, and opposed in all of the Mn–Mn pairs at 6.27 Å and in none at 7.15 Å. The spins form alternating (100) layers, 5.9 Å apart.", "This is the lowest state found from nine collinear starts. The list's distances and energies, per Mn, are from rougher runs with fewer k-points, on the structure relaxed from parallel spins. With the full k-points, and relaxed only where that promised a gain, this state lies 1.4 meV per Mn below parallel spins. Relaxing this order promised next to no gain, so its structure is the one to which the parallel start relaxed. The list leaves out further states, from −1.0 up."]}}